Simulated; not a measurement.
{"step": "Ru(C2H5)Cp(CO)2* → Ru(cyclo[CCHCHCHCH])(C2H5)(CO)2* + H*", "covered_by": "(Cp)*, 2 in the cell, or 1.3 a nm²", "abbreviations": {"Cp": "cyclopentadienyl, C5H5"}, "face": "Ru(0001)", "about": "Part of a network of reactions for the thermal atomic layer deposition of Ru on itself. The slab was cut from the crystal at rev-vdW-DF2's lattice (a = 2.711, c = 4.276 Å), and is 6.4 Å thick, with its lowest 50% of atoms held. In rev-vdW-DF2's tests of this slab with Cl, CO and an adatom, a finer k-mesh than the energies' moved an energy of adsorption by up to 0.01 eV (0.5%), a wider cell (where the site was the same) by 0.01 eV (0.6%), and more held layers by 0.07 eV (3.3%), where the percentages are of those energies' mean size.", "method": "Plane-wave PAW DFT in our DFT code. rev-vdW-DF2 made the structures and vibrations, from starts that learned potentials proposed, and r²SCAN+rVV10, optB88-vdW and RPBE are single points on those structures. optB88-vdW is close kin to rev-vdW-DF2, so their agreement shows little. RPBE has no dispersion, so it binds large fragments too weakly, to the slab and to each other. A star marks what is adsorbed. Energies are electronic, with no zero-point energy unless they say so. PET-MAD ran with D3 dispersion. The slab is Ru100, with its lowest 50 atoms held, in a cell of 1.59 nm² by 25 Å, with a dipole correction. Its k-mesh is 2×2 shifted for structures and 3×3 shifted for energies, which are extrapolated from a Gaussian smearing of 0.2 eV. Each energy had a search for lower electronic states. rev-vdW-DF2's also tested for a magnet, and the other methods have spin only where it found one. In a bond or a structure the slab's atoms are marked (s) and the layer's (l), and z is from the slab's highest atom under the layer alone. Atoms count as bonded within 1.22 times the sum of their covalent radii plus 0.1 Å, and hollows of different stacking aren't told apart. Wavenumbers are with the slab held still, so by the reduced mass the stretch of a bond to one of its atoms is too low, by up to about half where that atom is much the lighter. The layer is held still too, so the stretch of a heavy atom's bond to one of its light atoms can be several times too low. The layer's copies are spectators, and whatever the equation names is added to them. Every structure has that same count, which stay whole on the slab but are arranged anew, and its energy is taken against the layer alone, as its own search arranged it, which needn't be the lowest way. What is added can squeeze the spectators into the rest of a small cell, which can cost more than on a wide face at this coverage. Only a metal atom that is added, bare or in a complex, may bond to spectators, and not if one of its ligands is their like. Any other bond to one counts as another species, and so as another step. Whether such a layer would form, or last at a process's temperature, isn't tested here. Each reactant and product is at its lowest found, in a cell of its own with the whole layer. But Ru(C2H5)Cp(CO)2* was sought by landing the free molecule, so a lower form may lie behind a barrier. A path may pass through such a form, and the values still count from the given one.", "the_layer_alone_in_rev-vdW-DF2": {"copies_by_their_bonds": {"C to 1 Ru (×5)": 2}}, "search": "The learned potential PET-MAD began 18 scans and 40 guesses with the bonds half made, tried tops in 64 further arrangements of the spectators, and refined the lowest. DFT tried 3 of its lowest paths, and a lower one may exist. Moves between sites, of the spectators too, are taken to be faster than the step.", "known_errors": ["Against 15 barriers of small molecules on Ru, Rh, Ir and NiAl, derived from measurements (three are those of functionals that match molecular beams, one of them RPBE), the mean absolute error was 0.41 eV (46% of the mean size) in rev-vdW-DF2, 0.50 (55%) in r²SCAN+rVV10, 0.35 (39%) in optB88-vdW and 0.16 (18%) in RPBE. On average rev-vdW-DF2 put the 7 from the gas 0.56 eV (77%) too low, the 5 splittings on the surface 0.29 eV (31%) too low and the 3 recombinations 0.28 eV (22%) too high. In rev-vdW-DF2, 29 differences between them of over 0.2 eV (0.87 on average) were 58% off, and 86% had the right sign. So rev-vdW-DF2 missed our pass mark (0.2 eV and 25%, with differences under 50% off and 85% right in sign). RPBE met it. Trends between faces are barely tested. No measured case had a halogen, a precursor or a large ligand, or was on Mo or a silicide.", "In all 26 whole reactions that were checked against tabulated enthalpies (of metal halides, carbonyls and RuO₄), all four methods put the way from the gaseous precursor to the film too far uphill, by a mean 1.6 to 1.9 eV a molecule (47% to 57% of the mean size). Their spread doesn't show this error, and how it's shared among the steps is unknown.", "That check is of clean faces. Among spectators only two values were checked, water's binding among O on Ru and CO's barrier to burning among O on Rh (with 0.44 of a layer, against the measured 0.5), and the mean absolute error was 0.18 eV (20% of the mean size) in rev-vdW-DF2, 0.33 (37%) in r²SCAN+rVV10, 0.18 (21%) in optB88-vdW and 0.27 (30%) in RPBE. These are too few for a pass.", "A lower arrangement may exist. A fragment that is no step's reactant has seldom had such a start.", "Of 161 random states and tops on covered faces, a search twice as long from another seed found one lower by over 0.1 eV for 29 (18%), by 1.12 eV at most, and only a higher one for 25. It found one for 1 of the 2 that had none.", "In 14 random cases with no spin in the narrower cells, VASP's r²SCAN+rVV10 gave the saddles' heights over their two ends within 0.008 eV of this program's on average (1.0% of their mean size), and 0.04 eV at worst."], "outcome": "The top is a saddle that was converged on DFT's forces, with a negative curvature along its mode. DFT relaxations from its two sides gave the structures before and after it. Those could stop at 0.05 eV/Å, so either may be a shelf and no true minimum.", "top_above_the_reactants_eV": {"covered": {"rev-vdW-DF2": 0.12, "r²SCAN+rVV10": 0.1, "optB88-vdW": 0.33}, "clean": {"rev-vdW-DF2": 0.19, "r²SCAN+rVV10": 0.15, "optB88-vdW": 0.3, "RPBE": 0.49}}, "top_above_the_free_molecule_eV": {"covered": {"rev-vdW-DF2": -2.62, "r²SCAN+rVV10": -3.13, "optB88-vdW": -2.37, "RPBE": 0.26, "range": "3.39 eV, 162% of their mean size (0.76 eV without RPBE)", "signs": "differ, but only by RPBE's"}, "clean": {"rev-vdW-DF2": -2.62, "r²SCAN+rVV10": -3.17, "optB88-vdW": -2.34, "RPBE": 0.15}}, "rise_of_the_top_from_the_clean_face_eV": {"rev-vdW-DF2": 0.0, "r²SCAN+rVV10": 0.03, "optB88-vdW": -0.03, "RPBE": 0.12, "range": "0.15 eV, of values near zero (0.06 eV without RPBE)", "signs": "too near zero to tell"}, "entrance": "PET-MAD pressed the molecule through the layer onto the slab and lifted it off in several ways, and DFT relaxed only the highest point of the lowest one or two, with the height of its centre held and springs that keep its bonds from stretching far, which can raise it. A point whose layer then moved by over 0.8 Å is passed over, so the easiest way in may be lower. It lay 3.2 Å from the slab, and at -0.36 eV against the free molecule in rev-vdW-DF2. So no clear barrier over the gas was seen, but the potential may hide one further in. The layer moved by up to 0.4 Å in that relaxation, so a point further in may lie higher.", "rates": {"about": "By transition-state theory, at kT/h over the highest in free energy of the top and the two sides, with no tunnelling, diffusion or count of equivalent paths. Where two fragments meet, a constant is per site, and is to be multiplied by both coverages. The adsorbate's atoms vibrate harmonically on a rigid slab, with imaginary modes and those under 50 cm⁻¹ raised to that, which understates the entropy of what is loosely bound. They leave out the layer's own vibrations and the entropy of its arrangements. The products apart have no energy here, so no rise to them is counted.", "°C": [200, 300, 400], "forward": {"rev-vdW-DF2_zero_point_change_to_the_top_eV": -0.16, "rev-vdW-DF2_prefactor_over_the_top_at_300_°C_per_s": "5.7e+11", "log10_rate_constant_per_s": {"rev-vdW-DF2": [12.1, 12.0, 12.0], "r²SCAN+rVV10": [12.3, 12.3, 12.2], "optB88-vdW": [9.9, 10.3, 10.5], "RPBE": [8.4, 9.0, 9.5], "range": [3.9, 3.3, 2.7], "range_without_RPBE": [2.4, 2.0, 1.7]}}, "from_the_gas": {"about": "Of an ideal gas that is trapped at every collision, and then either leaves or takes this step, on 15 sites a nm². It assumes a free way to where the path begins, which may be a ready hole in the layer, so the real chance may be orders of magnitude lower.", "collisions_per_site_and_s_at_10_Pa": [5100.0, 4600.0, 4300.0], "log10_chance_per_collision_if_the_way_in_is_free": {"rev-vdW-DF2": [0.0, 0.0, 0.0], "r²SCAN+rVV10": [0.0, 0.0, 0.0], "optB88-vdW": [0.0, 0.0, 0.0], "RPBE": [-8.7, -8.4, -8.1], "range": [8.7, 8.4, 8.1], "range_without_RPBE": [0.0, 0.0, 0.0]}}}, "in_rev-vdW-DF2": {"apart": {"Ru(C2H5)Cp(CO)2*": "Ru to 3 Ru; C to 2 Ru; O to 1 Ru (×2); C to 1 Ru", "H*": "H to 3 Ru"}, "along_the_path": {"before": {"eV_against_the_top_on_the_structures_mesh": -0.14, "parting_C11–H12_Å": 1.1, "bonded": "Ru to 3 Ru; C to 3 Ru (×2); O to 1 Ru (×2)"}, "top": {"eV_against_the_top_on_the_structures_mesh": 0.0, "parting_C11–H12_Å": 1.44, "bonded": "Ru to 3 Ru; C to 1 Ru; H to 1 Ru; C to 3 Ru (×2); O to 1 Ru (×2)"}, "after": {"eV_against_the_top_on_the_structures_mesh": -0.56, "parting_C11–H12_Å": 2.46, "bonded": "Ru to 3 Ru; C to 1 Ru; H to 3 Ru; C to 3 Ru (×2); O to 1 Ru (×2)"}}, "at_the_top": {"bonds_to_the_slab_Å": {"Ru1–Ru(s)": [2.76, 2.77, 2.85], "C11–Ru(s)": [2.1], "H12–Ru(s)": [1.7], "C19–Ru(s)": [2.15, 2.19, 2.27], "O20–Ru(s)": [2.16], "C21–Ru(s)": [2.19, 2.2, 2.25], "O22–Ru(s)": [2.16]}, "own_bonds_Å": {"Ru1–C2": 2.19, "C2–C5": 1.52, "Ru1–C9": 2.32, "Ru1–C11": 2.36, "C9–C11": 1.45, "Ru1–C13": 2.33, "C11–C13": 1.45, "Ru1–C15": 2.25, "C13–C15": 1.42, "Ru1–C17": 2.24, "C9–C17": 1.42, "C15–C17": 1.45, "Ru1–C19": 2.0, "C19–O20": 1.27, "Ru1–C21": 2.0, "C21–O22": 1.26}, "bader_charge_e": -1.25, "bader_charges_e": {"Ru1": 0.7, "C2": -0.11, "C5": 0.03, "C9": -0.09, "C11": -0.22, "C13": -0.1, "C15": -0.11, "C17": -0.11, "C19": 0.34, "O20": -1.07, "C21": 0.35, "O22": -1.07}, "work_function_eV": {"the_layer_alone": 4.33, "with_it": 3.98}, "wavenumbers_cm-1": "727i 73 81 92 109 135 139 159 172 179 206 246 257 273 300 315 320 334 347 361 375 400 420 437 464 475 565 566 591 693 784 795 815 822 853 873 932 960 981 1012 1023 1043 1096 1154 1161 1223 1267 1328 1348 1354 1371 1376 1386 1426 1445 1448 1685 2909 2962 2970 3005 3041 3078 3098 3141 3166", "to_the_nearest_spectators_Å": ["O22–H(l) 2.27", "O20–H(l) 2.29"], "structure_Å": "Ru1 0.00 0.00 2.30; C2 -1.41 0.95 3.69; H3 -0.86 1.83 4.07; H4 -2.22 1.32 3.06; C5 -1.97 0.11 4.82; H6 -2.78 0.68 5.33; H7 -1.23 -0.12 5.60; H8 -2.41 -0.83 4.47; C9 2.24 0.01 2.90; H10 2.91 0.83 2.64; C11 2.04 -1.17 2.08; H12 3.20 -1.81 1.54; C13 1.09 -1.99 2.82; H14 0.73 -2.96 2.50; C15 0.69 -1.31 3.99; H16 0.00 -1.69 4.74; C17 1.40 -0.05 4.04; H18 1.34 0.69 4.84; C19 -0.05 1.84 1.51; O20 -0.04 2.99 2.03; C21 -1.69 -0.75 1.54; O22 -2.69 -1.31 2.06; Ru(s) -0.24 -1.46 -0.03; Ru(s) -1.59 0.92 0.12; Ru(s) 1.17 0.96 -0.02; Ru(s) 2.48 -1.42 0.04; Ru(s) -0.25 3.33 -0.09; Ru(s) -3.00 -1.43 -0.07; H(l) -3.07 -3.51 2.49; H(l) -2.22 3.47 2.53"}}, "run_times": ["a search for a fragment's layers with the learned potential PET-MAD (180 atoms): 3,117 s on 16 vCPUs (AMD EPYC).", "anneals by molecular dynamics, and relaxations with a learned potential, and not DFT (120 atoms): 111 s on one shared H100.", "relaxations with a learned potential, and not DFT (120 atoms): 2 s on one shared H100.", "rev-vdW-DF2 relaxation of a slab in our DFT code, 4 runs (120 atoms): 376 to 642 s each on 16 vCPUs (AMD EPYC).", "rev-vdW-DF2 single point on a slab in our DFT code, with a search for lower electronic states, 3 runs (120 to 142 atoms): 58 to 1,429 s each on 16 vCPUs (AMD EPYC, Intel Xeon).", "a search for a fragment's poses with the learned potential PET-MAD (122 atoms): 853 s on 16 vCPUs (AMD EPYC).", "a search for a step's saddles with the learned potential PET-MAD, 2 runs (122 to 142 atoms): 487 to 1,596 s each on 16 vCPUs (AMD EPYC, Intel Xeon).", "a search for a fragment's poses among spectators with the learned potential PET-MAD (142 atoms): 1,769 s on 16 vCPUs (AMD EPYC).", "rev-vdW-DF2 search for a saddle and its ends in our DFT code, with the learned potential PET-MAD choosing the steps (142 atoms): 2,110 s on 16 vCPUs (AMD EPYC).", "r²SCAN+rVV10 single point on a slab in our DFT code, with a search for lower electronic states, 2 runs (120 to 142 atoms): 296 to 2,845 s each on 16 vCPUs (AMD EPYC, Intel Xeon).", "optB88-vdW single point on a slab in our DFT code, with a search for lower electronic states, 2 runs (120 to 142 atoms): 95 to 124 s each on 16 vCPUs (AMD EPYC).", "RPBE single point on a slab in our DFT code, with a search for lower electronic states, 2 runs (120 to 142 atoms): 100 to 135 s each on 16 vCPUs (AMD EPYC).", "rev-vdW-DF2 force constants of an adsorbate by finite differences in our DFT code, 4 runs (142 atoms): 1,183 to 2,918 s each on 16 vCPUs (AMD EPYC, Intel Xeon)."]}